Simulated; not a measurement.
{"formula": "Zr3SiO8", "space_group": "I-42m", "property": "point defect", "of": {"defect": "Zr vacancy", "site": ["Zr", "4d", 0, 0.5, 0.25]}, "method": {"name": "HSE06 supercell at one k-point, with the atoms held where r²SCAN left them after a search in PBEsol, and corrected for its size", "program": "VASP 6.6.1, with our DFT code for the band gap and the permittivities, and pydefect 0.10.1 for the correction", "known_error": "This sort of defect wasn't checked systematically, but donors' levels deeper than 0.1 eV were 0.3 eV from measured ones on average, and anion vacancies' 0.5 eV; it binds localised holes less deeply than our study in r²SCAN, by up to 2 eV in the widest gaps."}, "notes": ["At a charge of −2 or above, the vacancy's holes can bond the anions around it in many ways. So further starting structures brought those anions together, or moved one towards the empty site. The most promising new structures, if any, were also relaxed in r²SCAN, and count where it finds them clearly lower. A still lower one isn't ruled out.", "Only the nearest neighbours are listed, so longer bonds may be left out.", "The remaining notes are on the crystal's structure and ground state.", "The gap in r²SCAN is typically 20 to 30% too narrow, by our tests."], "caution": "Some of these results are doubtful; see the notes after them.", "values": {"host_band_gap_eV": 5.66, "stable_charges": null, "transition_levels": [{"charges": "+4/+2", "above_valence_band_eV": null, "below_conduction_band_eV": null}, {"charges": "+2/+1", "above_valence_band_eV": 0.78, "below_conduction_band_eV": 4.87}, {"charges": "+1/0", "above_valence_band_eV": 1.43, "below_conduction_band_eV": 4.22}, {"charges": "0/-1", "above_valence_band_eV": 1.67, "below_conduction_band_eV": 3.98}, {"charges": "-1/-4", "above_valence_band_eV": 1.78, "below_conduction_band_eV": 3.88}]}, "structure": {"cell": {"a": 4.966, "c": 10.455}, "sites": [["Zr", "2a", 0, 0, 0], ["Zr", "4d", 0, 0.5, 0.25], ["Si", "2b", 0, 0, 0.5], ["O", "8i", 0.1893, 0.1893, 0.1613], ["O", "8i", 0.201, 0.201, 0.4161]], "relaxed_in": "r²SCAN", "starting_structure": "a calculated one from the Open Quantum Materials Database"}, "ground_state": {"method": "r²SCAN", "program": "our DFT code", "energy_above_hull_meV_per_atom": 47, "magnetic_order": "none"}, "notes_on_the_results": {"notes": ["Charges from +4 to −4 were calculated, in a supercell of 96 atoms whose images lie 9.9 Å apart. There, at one mean-value k-point, away from Γ, VASP relaxed 62 defect structures with PBEsol, and then, with r²SCAN, the best at each charge that the defect held. A relaxation stops, often at its first step in the second functional, once it is predicted to gain under 4 meV more in the first or 8 meV in the second, and that gain is counted. One that runs out of steps may have up to 50 meV left. The size correction (after Kumagai and Oba) uses a static permittivity of 16 to 24 by axis. Of two sites it is on the one that is lowest at a charge of −4, by 0.49 eV in PBEsol. Its other charges were started only there, and on another site its levels may differ.", "VASP then ran HSE06 on ten of the defect's structures and on the perfect cell, with the atoms held. Those are the states that were stable in r²SCAN or might become so, and the hybrid hasn't tested any other charge. The valence-band top is the perfect cell's highest level, moved by r²SCAN's step from its k-point to the true top, and the gap of 5.7 eV is HSE06's by our DFT code.", "The study in r²SCAN has these doubts. At a charge of +3, but for the move of the valence-band top to HSE06's, holes are bound hardly more deeply than in the perfect crystal, if at all, and may lie on the host. So that charge isn't counted. By this method a hole also traps itself in the perfect crystal, by 0.48 eV, so no more than the rest of its depth binds it to the defect. Whether a charge more positive than +1 is stable isn't known, since that turns on an energy that this method can't give. The hybrid ran only on its structures, so a level beside a charge of +3 isn't settled here either.", "A hybrid can put a charge's structures and spins in another order than r²SCAN does, and tends to favour bonds between anions. So any other one that r²SCAN had relaxed was to be repeated too, if by r²SCAN's differences of energy it would come within 0.2 eV of being stable in HSE06, or within 0.8 eV where it has more such bonds than r²SCAN's choice. That added six runs, at a charge of +3, +2, +1, 0 and −2. For the charge of +3, a state with one more such bond and one unpaired electron lies 0.07 eV below the first one that HSE06 ran, and takes its place. r²SCAN had put it 0.34 eV above its own choice. For the charge of +2, a state with one more such bond and no unpaired electron lies 0.06 eV below the first one that HSE06 ran, and takes its place. r²SCAN had put it 0.10 eV above its own choice. For the charge of 0, a state with one more such bond and no unpaired electron lies 0.10 eV below the first one that HSE06 ran, and takes its place. r²SCAN had put it 0.07 eV above its own choice.", "As the Fermi level rises through the gap, the defect's charge seems to go from +4 to +2, then +1, then 0, then −1, then −4. (+4/+2) isn't settled, and came out 0.77 eV above the valence-band top and 4.89 eV below the conduction-band bottom. It takes more than one electron at once, but there the charge +3 lies 0.05 eV higher, so near that a negative U isn't shown. (+2/+1) lies 0.78 eV above the valence-band top and 4.87 eV below the conduction-band bottom. (+1/0) lies 1.43 eV above the valence-band top and 4.22 eV below the conduction-band bottom. (0/−1) lies 1.67 eV above the valence-band top and 3.98 eV below the conduction-band bottom. (−1/−4) lies 1.78 eV above the valence-band top and 3.88 eV below the conduction-band bottom. It takes more than one electron at once (negative U), and there the charge −2 lies 0.41 eV higher and −3 lies 0.13 eV higher.", "Counting from the valence-band top, the study from r²SCAN's energies, in the same gap, has (+4/+3) at 0.48 eV; (+3/+1) at 0.77 eV; (+1/0) at 1.47 eV; (0/−1) at 1.67 eV; (−1/−3) at 1.69 eV; (−3/−4) at 1.73 eV. That study's energy at a charge of −3 isn't plain r²SCAN's, whose self-interaction tends to spread a carrier. The trapped hole's energy is taken from its orbital, as calculated in the same structure without that carrier. Not all of that study's levels are settled.", "At a charge of −4, its 4 nearest O (at first 2.03 Å away) move about 0.05 Å outwards. At a charge of −1, with one unpaired electron and 92% of the atoms' spin on two O, one O atom nearby moves 1.4 Å, and then has 1 O at 1.34 Å. At a charge of 0, one O atom nearby moves 2.3 Å, into the empty site, and then has 2 O at 1.45 to 1.48 Å. At a charge of +1, with one unpaired electron and 72% of the atoms' spin on two O, one O atom nearby moves 2.2 Å, into the empty site, and then has 2 O at 1.36 to 1.39 Å. At a charge of +2, one O atom nearby moves 1.7 Å, into the empty site, and then has 2 O at 1.35 to 1.48 Å, while one other O atom moves 1.7 Å towards the site, and 4 atoms have between them formed 3 O–O bonds of 1.35 to 1.48 Å. At a charge of +4, one O atom nearby moves 1.9 Å, into the empty site, and then has 1 O at 1.33 Å, while 2 other O atoms move 1.3 to 1.4 Å towards the site, and 5 atoms have between them formed 3 O–O bonds of 1.33 to 1.46 Å.", "At a charge of +1, HSE06 leaves a force of 1.8 eV/Å, net of any in the perfect cell, on an atom, so that state might gain up to some tenths of an eV by relaxing. With self-interaction taken out, the study in r²SCAN traps a hole 1.73 eV from the valence-band top, at a charge of −3. Methods can differ by half an eV or more on such a carrier, even on one structure.", "HSE06 often makes so wide a gap too narrow, by a few tenths of an eV or, in the widest, by over 2 eV, so levels may lie further from one edge or both than is given, and one just inside the true gap may be missed."]}, "run_times": {"this_property": ["Our DFT code, r²SCAN single point (12 atoms, 75 k-points): 5 s on 4 vCPUs (Intel Xeon 6975P-C).", "Our DFT code, HSE06 single point with band energies (12 atoms, 75 k-points, bands at 4 k-points): 84 s on 16 vCPUs (AMD EPYC).", "Our DFT code, r²SCAN single point with band energies (12 atoms, 147 k-points, bands at 4 k-points): 6 s on 4 vCPUs (Intel Xeon 6975P-C).", "Our DFT code, r²SCAN DFPT Γ-point phonons, permittivity and Born charges with their ground state (12 atoms, 75 k-points, further k-points of its own for the field's response): 13 s on 16 vCPUs (AMD EPYC).", "pydefect, finite-size charge corrections, 86 runs: 2 to 5 s each on 4 vCPUs, summing to 3.8 min.", "Its runs, timed or not, include those on the perfect crystal, and the semilocal search for the defect's structures."]}}